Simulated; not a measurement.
{"formula": "HfO2", "space_group": "Pbca", "property": "point defect", "of": {"defect": "O vacancy", "site": ["O", "8c", 0.0023, 0.0229, 0.7385]}, "method": {"name": "HSE06 supercell at one k-point, with the atoms relaxed from where r²SCAN left them after a search in PBEsol, and corrected for its size, with r²SCAN's changes of energy in a larger supercell of 192 atoms", "program": "VASP 6.6.1, with our DFT code for the band gap and the permittivities, and pydefect 0.10.1 for the correction", "known_error": "Seven anion vacancies' levels were 0.5 eV from measured ones on average; those tests had no larger supercell and no relaxation in the hybrid."}, "notes": ["An element's sites are numbered in the order in which the structure lists them.", "The remaining notes are on the crystal's structure and ground state.", "The measured crystal that matches it was made under high pressure, and may be only metastable at normal pressure.", "A real form can lie above another if it is made at high pressure or temperature. DFT can also misrank two forms, as r²SCAN puts rutile above anatase, and hcp Co above bcc.", "The gap in r²SCAN is typically 20 to 30% too narrow, by our tests."], "caution": "Some of these results are doubtful; see the notes after them.", "values": {"host_band_gap_eV": 5.97, "stable_charges": [2, 1, 0, -1, -2], "further_charges_may_be_stable": true, "transition_levels": [{"charges": "+2/+1", "above_valence_band_eV": 3.9, "below_conduction_band_eV": 2.07}, {"charges": "+1/0", "above_valence_band_eV": 3.94, "below_conduction_band_eV": 2.03}, {"charges": "0/-1", "above_valence_band_eV": 5.52, "below_conduction_band_eV": 0.45}, {"charges": "-1/-2", "above_valence_band_eV": 5.77, "below_conduction_band_eV": 0.2}], "capture_of_a_carrier": {"charge_before": 1, "captures": "hole", "zero_phonon_line_eV": 3.9, "relaxation_energy_eV": 1.42, "mean_phonon_energy_meV": 49, "huang_rhys_factor": 29.0, "classical_barrier_to_nonradiative_capture_eV": 1.08, "emission_peak_if_radiative_eV": 2.48, "emission_width_at_300_K_eV": 0.72}}, "structure": {"cell": {"a": 5.063, "b": 10.012, "c": 5.23}, "sites": [["Hf", "8c", 0.2453, 0.1155, 0.0351], ["O", "8c", 0.0023, 0.0229, 0.7385], ["O", "8c", 0.1275, 0.7102, 0.3742]], "relaxed_in": "r²SCAN", "starting_structure": "a measured one from the Crystallography Open Database"}, "ground_state": {"method": "r²SCAN", "program": "our DFT code", "energy_above_hull_meV_per_atom": 15, "magnetic_order": "none"}, "notes_on_the_results": {"notes": ["Charges from +2 to −2 were calculated, in a supercell of 96 atoms whose images lie 10.5 Å apart. There, at one mean-value k-point, away from Γ, VASP relaxed 16 defect structures with PBEsol, and then, with r²SCAN, the best at each charge that the defect held. A relaxation stops, often at its first step in the second functional, once it is predicted to gain under 4 meV more in the first or 8 meV in the second, and that gain is counted. One that runs out of steps may have up to 50 meV left. The size correction (after Kumagai and Oba) uses a static permittivity of 19 to 23 by axis. Each of two sites of O had its own search through the charges. The numbers here are for the site O1, on which the defect costs least in r²SCAN, to within 0.1 eV, in mid-gap.", "VASP then relaxed the perfect cell and five of the defect's structures in HSE06, on the same lattice. The perfect cell's atoms moved by up to 0.01 Å, which gained 0.01 eV, and the defect's structures were given the same moves beforehand. The valence-band top is the perfect cell's highest level, moved by r²SCAN's step from its k-point to the true top, and the gap of 6.0 eV is HSE06's by our DFT code. These values leave out spin–orbit coupling, which hardly changes the ground state's gap.", "With r²SCAN, VASP also relaxed the states that are stable or nearly so in a larger supercell, of 192 atoms whose images lie 14.2 Å apart, and corrected them likewise. That changed their energies by −0.02 eV at +2, 0.00 eV at +1, +0.01 eV at 0, +0.01 eV at −1 and +0.04 eV at −2. HSE06 wasn't run in that cell, and its energies at those charges are given the same changes.", "As the Fermi level rises through the gap, the defect's charge goes from +2 to +1, then 0, then −1, then −2. (+2/+1) lies 3.90 eV above the valence-band top and 2.07 eV below the conduction-band bottom. (+1/0) lies 3.94 eV above the valence-band top and 2.03 eV below the conduction-band bottom. (0/−1) lies 5.52 eV above the valence-band top and 0.45 eV below the conduction-band bottom. (−1/−2) lies 5.77 eV above the valence-band top and 0.20 eV below the conduction-band bottom.", "Counting from the valence-band top, the study from r²SCAN's energies, in the same gap, has (+2/+1) at 3.77 eV; (+1/0) at 3.90 eV; (0/−1) at 5.40 eV; (−1/−2) at 5.66 eV.", "At a charge of +2, its 4 nearest Hf (at first 2.15 to 2.21 Å away) move about 0.2 Å outwards, and its 4 nearest O (at first 2.53 Å away) move about 0.25 Å inwards. At a charge of +1, with one unpaired electron and 70% of the atoms' spin on four Hf, its 4 nearest Hf (at first 2.15 to 2.21 Å away) move about 0.1 Å outwards, and its 4 nearest O (at first 2.53 Å away) move about 0.1 Å inwards. At a charge of 0, its 4 nearest Hf (at first 2.15 to 2.21 Å away) move by under 0.05 Å on average, and its 4 nearest O (at first 2.53 Å away) move about 0.05 Å inwards. At a charge of −1, with one unpaired electron and 67% of the atoms' spin on three Hf, its 4 nearest Hf (at first 2.15 to 2.21 Å away) move about 0.05 Å inwards, and its 4 nearest O (at first 2.53 Å away) move by under 0.05 Å on average. At a charge of −2, its 4 nearest Hf (at first 2.15 to 2.21 Å away) move by up to 0.2 Å inwards, and its 4 nearest O (at first 2.53 Å away) move by under 0.05 Å on average.", "The defect's own relaxation in HSE06 gained 0.01 eV at +2, 0.01 eV at +1, 0.01 eV at 0, 0.01 eV at −1 and 0.02 eV at −2.", "At a charge of +1 the defect can capture a hole from the valence-band top, which frees 3.90 eV. The atoms then move, by 4.0 amu^½ Å in mass-weighted distance, and give 1.42 eV to phonons, so the emission peaks at 2.48 eV. Of that relaxation, 0.35 eV is the correction for the cell's size, mostly for the ions' polarisation beyond it. The motion and its forces are only those within the cell. By the forces that set off that motion, the phonons' mean energy is 49 meV, and so the Huang–Rhys factor is 29. That makes the band 0.62 eV wide at half its height in the cold, and 0.72 eV at 300 K. The two states' parabolas cross 1.1 eV up, which is the classical barrier to capture without light. Any error in HSE06's gap passes into these energies. Stiff modes rule the phonons' mean energy, so the Huang–Rhys factor is a lower bound. In our one test, HSE06 put the emission of C in GaN 0.6 eV too low.", "That near the conduction-band bottom, and at so high a charge, (−1/−2) may not lie in the gap at all, given the error of the correction for the cell's size.", "The levels on the other site are only for information, and are from r²SCAN's energies in the first supercell, counted from HSE06's valence-band top. On O2 it costs 0.10 eV more in mid-gap, and has (+2/+1) at 3.66 eV; (+1/0) at 4.21 eV. Another site is within 0.1 eV of the cheapest somewhere in the gap, and its donor and acceptor levels may differ from the reported site's by over 0.25 eV, so the real crystal may have both sites' levels.", "The charge +1 is stable by only 0.02 eV, which is within this method's error, so it may not be stable at all. HSE06 often makes so wide a gap too narrow, by a few tenths of an eV or, in the widest, by over 2 eV, so levels may lie further from one edge or both than is given, and one just inside the true gap may be missed.", "The remaining notes are on the crystal's structure and ground state.", "The crystal lies 15 meV per atom above another structure of this formula, a measured one (COD 1528988) in space group P2_1/c."]}, "run_times": {"this_property": ["Our DFT code, r²SCAN single point (24 atoms, 48 k-points): 27 s on 4 vCPUs (AMD EPYC 7R43).", "Our DFT code, HSE06 single point with band energies (24 atoms, 18 k-points, bands at 8 k-points): 4.3 min on 16 vCPUs (Intel Xeon).", "Our DFT code, r²SCAN single point with band energies (24 atoms, 64 k-points, bands at 4 k-points): 20 s on 4 vCPUs (AMD EPYC).", "Our DFT code, r²SCAN DFPT Γ-point phonons, permittivity and Born charges with their ground state (24 atoms, 48 k-points, further k-points of its own for the field's response): 2.5 min on 4 vCPUs (AMD EPYC 9R05).", "pydefect, finite-size charge corrections, 28 runs: 1 to 3 s each on 4 vCPUs (AMD EPYC), summing to 70 s.", "Its runs, timed or not, include those on the perfect crystal, and the semilocal search for the defect's structures."]}}